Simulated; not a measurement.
{"formula": "NiPdGe", "space_group": "P4/nmm", "property": "dilute substitutional solute", "of": {"solute": "As"}, "method": {"name": "r²SCAN supercell, relaxed in a fixed cell and corrected for its strain", "program": "dft", "known_error": "In pure non-magnetic metals, plain r²SCAN missed 22 measured heats of solution by 0.13 eV on average and up to 0.5, 32 changes of volume by 0.6 Å³ and up to 3.8, with transition metals' the worst, and 18 bindings with a vacancy by 0.07 eV and up to 0.2, and all three heats at saturation were 0.3 to 0.7 eV too high; no compound was checked."}, "notes": ["One atom of As took the place of one of Ge or Pd or Ni in a supercell of 48 atoms that repeats every 9.5 Å, and the atoms were relaxed in the fixed cell. Each of three unlike sites was calculated."], "caution": "The crystal's structure or ground state is in some doubt; see the notes after the results.", "values": {"replaces": "Ge", "heat_of_solution_from_its_element_eV": -0.65, "chemical_potential_of_the_replaced_atom_for_that_heat_from_its_element_eV": -1.06, "heat_of_solution_at_saturation_eV": 0.12, "change_of_volume_Å3_per_solute_atom": 1.4}, "structure": {"origin_choice": 2, "cell": {"a": 3.609, "c": 6.214}, "sites": [["Ni", "2a", 0.75, 0.25, 0], ["Pd", "2c", 0.25, 0.25, 0.3604], ["Ge", "2c", 0.25, 0.25, 0.7561]], "relaxed_in": "r²SCAN", "starting_structure": "a calculated one from the Materials Project"}, "ground_state": {"method": "r²SCAN", "program": "dft", "energy_above_hull_meV_per_atom": 0, "magnetic_order": "none"}, "notes_on_the_results": {"notes": ["Its heat of solution on Ge is −0.65 eV, counted from black As (space group Cmce, not its usual form), so dissolving it gives off heat. That is for the growth of the host that favours the solute most, with a chemical potential, counted from the element at 0 K, of −1.06 eV for Ge, in equilibrium with elemental Ni and solid Pd₂Ge from the Materials Project. The heat would be 1.90 eV on Pd and 3.12 eV on Ni, in the growth that favours each. So those differences needn't be site preferences. The As prefers the site of Ge to that of Pd by 3.08 eV where the host is grown poorest in Ge, and the site of Ge to that of Pd by 1.55 eV where it is poorest in Pd or Ni. At saturation the heat on Ge is 0.12 eV, with chemical potentials, counted from the elements at 0 K, of −0.66 eV for As and −0.94 eV for Ge, in equilibrium with solid Pd₂Ge from the Materials Project, solid Ni₁₁As₈ from the Materials Project and solid Ni₈Pd₃As₄ from OQMD. That heat depends on how stable solid Ni₈Pd₃As₄ really is, for which only a predicted structure was used. The higher the heat at saturation, the less dissolves.", "With the As on Ge, relaxing moves the nearest atoms: 4 Ni by 0.01 Å inwards; 5 Pd by 0.02 Å outwards on average. The As ends 0.04 Å off the site, and as nearest neighbours has 4 Ni at 2.33 Å and 5 Pd at 2.46 to 2.70 Å. By the cell's stress and the host's bulk modulus, each atom of As would swell the crystal by 1.4 Å³, or 11% of a mean atom's volume. This state has no moments, and no run started with one on the solute.", "On Pd the As would change the volume by +7.6 Å³, ends 0.61 Å off the site, and has 4 Ni at 2.44 Å and 4 Ge at 2.65 Å. On Ni it would change the volume by +12.1 Å³, and has 4 Ni at 2.50 Å, 4 Ge at 2.61 Å and 4 Pd at 2.86 Å.", "No site between the atoms was calculated. Each cell was relaxed again after the As had been pushed 0.3 Å off its place, so that no symmetry could hold it. That gained no more than 0.02 eV. A lower form may still have been missed. Zero-point motion and the entropy of vibrations are left out.", "The remaining notes are on the crystal's structure and ground state.", "Learned potentials relaxed some other structures of this formula and put them higher, and DFT didn't calculate them, so one may still be lower."]}, "run_times": {"this_property": ["Choice of a supercell: 3 s on 16 vCPUs (AMD EPYC).", "r²SCAN single point, 3 runs (6 atoms, 1,728 k-points): 14 to 16 s each on 4 vCPUs (AMD EPYC), summing to 45 s.", "r²SCAN single point, 6 runs (48 atoms): from 35 s (3×3×3 k-mesh, spin-polarised) to 83 s (6×6×6 k-mesh) on 16 vCPUs (AMD EPYC), summing to 5.8 min.", "r²SCAN relaxation in a fixed cell, 9 runs (48 atoms, 3×3×3 k-mesh): from 25 s (4 steps) to 63 s (5 steps) on 16 vCPUs (AMD EPYC), summing to 5.6 min.", "Together these used 3.1 vCPU-hours.", "Its runs, timed or not, include those on the perfect crystal, but not any shared ones behind its elements' energies and its competing phases."]}}